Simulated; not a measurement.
{"formula": "BiPtAlO6", "space_group": "P-31c", "property": "phonon spectrum", "method": {"name": "harmonic phonons by finite displacements in r²SCAN", "program": "The DFT code for the forces and phonopy 4.13 for the interpolation, with our own scripts for the force constants and sums", "known_error": "In our tests on crystals that r²SCAN makes metals without moments, the entropy at 298 K was typically 2% from the measured one and at worst 13% too low (13 crystals), the highest optical frequency at Γ, without any longitudinal shift, typically 4% and at worst 14% (14), and the zone's boundary wasn't tested."}, "notes": ["The force constants are from frozen waves at 4 distinct wavevectors, on a superlattice that is at least 10 Å across.", "The electrons are smeared by 0.15 eV, which weakens any anomaly that comes from the Fermi surface.", "The sums over the modes are given whether or not the crystal survives to each temperature, and leave out anharmonicity, thermal expansion and the electrons' part.", "The k-points can move a metal's low modes far: in our tests a denser mesh raised one by half in one metal, and made a large imaginary one real in another.", "An instability that the Fermi surface causes between the calculated wavevectors could be missed, as could a weak one to a uniform strain.", "The Debye temperature is that of a Debye spectrum with the same mean frequency, and can lie far from the usual one, which rests on the sound waves.", "The dispersion's lines are in the reciprocal axes of the conventional cell, and run from Γ up to the wave that doubles the primitive cell. A point with * is interpolated, which is least sure for the lowest branches, and can make a real mode imaginary.", "The vibrations are calculated without spin–orbit coupling, which can shift them with such heavy atoms."], "caution": "Some of these results are doubtful; see the notes after them.", "structure": {"cell": {"a": 5.035, "c": 9.086}, "sites": [["Bi", "2b", 0, 0, 0], ["Pt", "2c", "1/3", "2/3", 0.25], ["Al", "2d", "2/3", "1/3", 0.25], ["O", "12i", 0.0142, 0.3627, 0.6337]], "relaxed_in": "r²SCAN", "starting_structure": "a calculated one from the Alexandria database"}, "values": {"has_imaginary_modes": false, "highest_frequency_cm-1": 660, "optical_frequencies_at_gamma_cm-1": [122, 122, 125, 125, 135, 141, 162, 176, 176, 205, 205, 225, 255, 277, 277, 290, 312, 318, 318, 340, 364, 364, 392, 395, 395, 403, 403, 492, 492, 493, 493, 552, 552, 554, 556, 580, 582, 582, 584, 589, 606, 606, 614, 616, 621, 621, 635, 635, 639, 639, 639], "frequencies_at_zone_boundary_cm-1": {"A": [66, 66, 66, 66, 84, 84, 163, 163, 163, 163, 170, 170, 235, 235, 235, 235, 236, 236, 295, 295, 348, 348, 348, 348, 371, 371, 399, 399, 399, 399, 490, 490, 490, 490, 562, 562, 568, 568, 568, 568, 582, 582, 605, 605, 620, 620, 620, 620, 630, 630, 634, 634, 634, 634], "M": [80, 104, 114, 117, 123, 132, 135, 136, 137, 149, 172, 188, 190, 198, 228, 229, 238, 274, 307, 322, 330, 334, 348, 355, 360, 366, 390, 393, 397, 409, 486, 492, 498, 504, 542, 557, 562, 564, 573, 581, 589, 590, 595, 596, 597, 616, 620, 622, 634, 637, 637, 649, 650, 660], "L": [101, 101, 112, 112, 121, 121, 132, 132, 150, 150, 178, 178, 182, 182, 236, 236, 263, 263, 310, 310, 334, 334, 349, 349, 368, 368, 390, 390, 403, 403, 484, 484, 502, 502, 552, 552, 563, 563, 573, 573, 594, 594, 597, 597, 605, 605, 624, 624, 630, 630, 647, 647, 652, 652]}, "dispersion_cm-1": {"(ζ, 0, 0)": {"ζ = 0": [0, 0, 0, 122, 122, 125, 125, 135, 141, 162, 176, 176, 205, 205, 225, 255, 277, 277, 290, 312, 318, 318, 340, 364, 364, 392, 395, 395, 403, 403, 492, 492, 493, 493, 552, 552, 554, 556, 580, 582, 582, 584, 589, 606, 606, 614, 616, 621, 621, 635, 635, 639, 639, 639], "ζ = 1/4*": [66, 68, 94, 108, 118, 129, 129, 135, 153, 160, 164, 178, 203, 213, 220, 226, 261, 274, 315, 319, 323, 329, 330, 365, 368, 374, 392, 394, 397, 402, 487, 495, 497, 504, 553, 556, 561, 564, 570, 576, 580, 580, 592, 596, 599, 617, 619, 623, 628, 629, 639, 645, 648, 655], "ζ = 1/2": [80, 104, 114, 117, 123, 132, 135, 136, 137, 149, 172, 188, 190, 198, 228, 229, 238, 274, 307, 322, 330, 334, 348, 355, 360, 366, 390, 393, 397, 409, 486, 492, 498, 504, 542, 557, 562, 564, 573, 581, 589, 590, 595, 596, 597, 616, 620, 622, 634, 637, 637, 649, 650, 660]}, "(ζ, ζ, 0)": {"ζ = 0": [0, 0, 0, 122, 122, 125, 125, 135, 141, 162, 176, 176, 205, 205, 225, 255, 277, 277, 290, 312, 318, 318, 340, 364, 364, 392, 395, 395, 403, 403, 492, 492, 493, 493, 552, 552, 554, 556, 580, 582, 582, 584, 589, 606, 606, 614, 616, 621, 621, 635, 635, 639, 639, 639], "ζ = 1/3*": [103, 103, 114, 114, 120, 132, 136, 136, 145, 157, 166, 166, 207, 207, 222, 232, 245, 245, 318, 318, 342, 343, 343, 352, 362, 362, 388, 388, 395, 410, 493, 493, 500, 502, 546, 546, 568, 571, 578, 578, 581, 581, 590, 593, 593, 601, 628, 636, 636, 639, 643, 643, 659, 659], "ζ = 1/2": [80, 104, 114, 117, 123, 132, 135, 136, 137, 149, 172, 188, 190, 198, 228, 229, 238, 274, 307, 322, 330, 334, 348, 355, 360, 366, 390, 393, 397, 409, 486, 492, 498, 504, 542, 557, 562, 564, 573, 581, 589, 590, 595, 596, 597, 616, 620, 622, 634, 637, 637, 649, 650, 660]}, "(0, 0, ζ)": {"ζ = 0": [0, 0, 0, 122, 122, 125, 125, 135, 141, 162, 176, 176, 205, 205, 225, 255, 277, 277, 290, 312, 318, 318, 340, 364, 364, 392, 395, 395, 403, 403, 492, 492, 493, 493, 552, 552, 554, 556, 580, 582, 582, 584, 589, 606, 606, 614, 616, 621, 621, 635, 635, 639, 639, 639], "ζ = 1/4*": [34, 34, 44, 97, 97, 118, 146, 146, 149, 173, 173, 173, 213, 213, 228, 250, 261, 261, 287, 306, 331, 331, 352, 359, 359, 386, 397, 397, 402, 402, 491, 491, 492, 492, 556, 557, 557, 562, 578, 578, 578, 586, 591, 610, 610, 612, 620, 623, 623, 633, 633, 637, 638, 638], "ζ = 1/2": [66, 66, 66, 66, 84, 84, 163, 163, 163, 163, 170, 170, 235, 235, 235, 235, 236, 236, 295, 295, 348, 348, 348, 348, 371, 371, 399, 399, 399, 399, 490, 490, 490, 490, 562, 562, 568, 568, 568, 568, 582, 582, 605, 605, 620, 620, 620, 620, 630, 630, 634, 634, 634, 634]}}, "density_of_states": {"bin_width_cm-1": 40, "percent_of_modes": [0, 1, 7, 10, 6, 5, 4, 3, 8, 9, 2, 0, 7, 4, 16, 11, 6]}, "mean_frequency_cm-1": 394, "mean_frequency_by_element_cm-1": {"Bi": 141, "Pt": 205, "Al": 399, "O": 467}, "debye_temperature_of_the_mean_frequency_K": 756, "widest_gap_cm-1": 69, "branch_groups": [{"branches": 18, "range_cm-1": [0, 277], "kinetic_energy_percent": {"O": 36, "Bi": 32, "Pt": 28}}, {"branches": 12, "range_cm-1": [287, 414], "kinetic_energy_percent": {"O": 65, "Al": 30}}, {"branches": 4, "range_cm-1": [483, 508], "kinetic_energy_percent": {"O": 98}}, {"branches": 20, "range_cm-1": [542, 660], "kinetic_energy_percent": {"O": 89}}], "zero_point_energy_meV_per_atom": 73.3, "vibrational_free_energy_meV_per_atom": {"50 K": 73, "100 K": 72, "200 K": 65, "298 K": 50, "600 K": -27, "1000 K": -185}, "vibrational_entropy_J_per_K_mol_atoms": {"50 K": 0.9, "100 K": 3.8, "200 K": 10.6, "298 K": 17.0, "600 K": 31.6, "1000 K": 43.6}, "isochoric_heat_capacity_J_per_K_mol_atoms": {"50 K": 2.3, "100 K": 6.5, "200 K": 13.7, "298 K": 18.1, "600 K": 22.8, "1000 K": 24.1}, "isochoric_specific_heat_at_298_K_J_per_g_K": 0.31, "mean_on_site_force_constant_N_per_m": {"Bi": 305, "Pt": 728, "Al": 279, "O": 230}, "rms_displacement_along_one_axis_at_298_K_Å": {"Bi": 0.052, "Pt": 0.048, "Al": 0.061, "O": 0.073}, "rms_displacement_along_one_axis_at_0_K_Å": {"Bi": 0.026, "Pt": 0.024, "Al": 0.043, "O": 0.053}, "rms_displacement_by_axis_at_298_K_Å": {"Bi": {"c": 0.051, "perpendicular to c": 0.053}, "Pt": {"c": 0.052, "perpendicular to c": 0.045}, "Al": {"c": 0.068, "perpendicular to c": 0.057}, "O": {"c": 0.079, "perpendicular to c": 0.07}}}, "ground_state": {"method": "r²SCAN", "program": "dft", "energy_above_hull_meV_per_atom": 75, "magnetic_order": "none"}, "notes_on_the_results": {"notes": ["The zone's boundary is listed only where a wave doubles the cell. The softest mode there has 42% of its kinetic energy on Bi, 37% on Pt and 17% on O, and moves the atoms mostly perpendicular to c.", "It's calculated as a metal, without LO–TO splitting, so if the real crystal has a gap, the top of each band of modes may be too low.", "The remaining notes are on the crystal's structure and ground state.", "The ground state's bands, in r²SCAN, touch or overlap only slightly, and that functional can close a real gap.", "Spin–orbit coupling takes the ground state's density of states at the Fermi level from 0.06 to 0.04 per eV per atom."]}, "run_times": {"this_property": ["r²SCAN single point (18 atoms, 256 k-points): 31 s on 4 vCPUs (Intel Xeon).", "r²SCAN single point, 47 runs: from 13 s (18 atoms, 256 k-points) to 2.6 min (36 atoms, 128 k-points) on 16 vCPUs, summing to 64 min.", "phonopy, phonon spectrum and thermal properties from given force constants (18 atoms): 2 s on 4 vCPUs (AMD EPYC).", "phonopy, phonon density of states from given force constants (18 atoms): 2 s on 4 vCPUs (AMD EPYC).", "phonopy, phonon dispersion from given force constants (18 atoms): 1 s on 4 vCPUs (AMD EPYC).", "Together these used 17 vCPU-hours."]}}